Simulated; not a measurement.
{"formula": "RbCu(CO3)2", "space_group": "R-3", "property": "band gap", "method": {"name": "HSE06, without phonons or spin–orbit coupling", "program": "dft", "known_error": "In our tests on nine magnetic oxides of copper, HSE06's gap was always wider than the measured one, by 1.4 eV on average."}, "notes": ["The least direct gap is taken within one spin.", "HSE06's band edges were sought on its k-mesh, at points where the ground state's bands lie at or near their edges, and where its own levels pointed to a narrower gap. So a place that symmetry doesn't fix is usually taken from those bands, and is only rough.", "Coordinates of k are in the reciprocal axes of the conventional cell.", "The remaining notes are on the crystal's structure and ground state.", "r²SCAN can choose the wrong magnetic order, or give one to a crystal that really has none."], "caution": "The crystal's structure or ground state is in some doubt; see the notes after the results.", "structure": {"cell": {"a": 4.747, "c": 19.609}, "sites": [["Rb", "3a", 0, 0, 0], ["Cu", "3b", 0, 0, 0.5], ["C", "6c", 0, 0, 0.2224], ["O", "18f", 0.0388, 0.2875, 0.2249]], "relaxed_in": "r²SCAN", "starting_structure": "a calculated one from the Alexandria database"}, "values": {"band_gap_eV": 2.04, "gap_type": "indirect", "valence_top_at": "zone-boundary point k = (0, 0.5, 1)", "conduction_bottom_at": "near k = (0.44, −0.22, 1.33)", "least_direct_gap_eV": 2.08, "least_direct_gap_at": "zone-boundary point k = (0, 0.5, 1)"}, "ground_state": {"method": "r²SCAN", "program": "dft", "energy_above_hull_meV_per_atom": 16, "band_gap_eV": 1.09, "magnetic_order": "ferromagnetic", "kind_of_order_is_decided_in_this_method": false}, "notes_on_the_results": {"notes": ["Both edges belong to the minority spin.", "The remaining notes are on the crystal's structure and ground state.", "The magnetic order is undecided, since the lowest states are too close to rank with confidence."]}, "run_times": {"this_property": ["HSE06 single point with band energies (10 atoms, 81 k-points, bands at 5 k-points, spin-polarised): 25 s on 16 vCPUs (Intel Xeon)."]}}